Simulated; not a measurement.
{"formula": "Ag2AlBS4", "space_group": "I-4", "property": "point defect", "of": {"defect": "Si on Al's site"}, "method": {"name": "r²SCAN supercell at one k-point, searched from several starting structures in PBEsol, corrected for its size, and set against HSE06's band edges", "program": "VASP 6.6.1, with our DFT code for the band edges and the permittivity, and pydefect 0.10.1 for the correction"}, "notes": ["Charges from +1 to −3 were calculated, in a supercell of 48 atoms whose images lie 10.0 Å apart. There, at one mean-value k-point, away from Γ, VASP relaxed 17 defect structures with PBEsol, and then, with r²SCAN, the best at each charge that the defect held. A relaxation stops, often at its first step in the second functional, once it is predicted to gain under 4 meV more in the first or 8 meV in the second, and that gain is counted. One that runs out of steps may have up to 50 meV left. The size correction (after Kumagai and Oba) uses a static permittivity of 8.0 to 8.7 by axis.", "The remaining notes are on the crystal's structure and ground state.", "r²SCAN puts Cu's and Ag's filled d levels too high, so such a compound's gap is typically 0.6 to 1.1 eV too narrow, and can close."], "caution": "Some of these results are doubtful; see the notes after them.", "values": {"host_band_gap_eV": 3.23, "stable_charges": [1, -1], "further_charges_may_be_stable": true, "transition_levels": [{"charges": "+1/-1", "above_valence_band_eV": 2.31, "below_conduction_band_eV": 0.92}], "formation_energy_with_fermi_level_at_valence_band_top_eV": {"+1": -0.48, "-1": 4.13}, "formation_energy_with_fermi_level_in_mid_gap_eV": 1.14, "growth_for_these_energies": {"favours_the_defect": "most", "chemical_potentials_from_elements_at_0_K_eV": {"Si": -1.59, "Al": -2.7}, "in_equilibrium_with": ["the phases into which the crystal would decompose, in its place", "elemental Ag", "solid AgAlS₂ from the Materials Project", "solid AgBS₂ (structure by analogy)", "solid B₂S₃ from our own calculations", "solid Ag₈SiS₆ from the Materials Project"]}}, "structure": {"cell": {"a": 5.59, "c": 9.546}, "sites": [["Ag", "2a", 0, 0, 0], ["Ag", "2c", 0, 0.5, 0.25], ["Al", "2b", 0, 0, 0.5], ["B", "2d", 0, 0.5, 0.75], ["S", "8g", 0.1821, 0.2784, 0.6353]], "relaxed_in": "r²SCAN", "starting_structure": "a calculated one from the Alexandria database"}, "ground_state": {"method": "r²SCAN", "program": "our DFT code", "energy_above_hull_meV_per_atom": 28, "magnetic_order": "none"}, "notes_on_the_results": {"notes": ["Aligned by the mean electrostatic potential, HSE06's valence-band top lies 0.53 eV below r²SCAN's, and its conduction-band bottom 0.16 eV above r²SCAN's, whose gap is 2.54 eV with the supercell's settings. Unless it is said below, a deep level stays put while those edges move, so its depth changes by that edge's shift.", "The level (+1/−1) takes more than one electron at once (negative U), and there the charge 0 lies 0.21 eV higher with its electron self-trapped (and its self-interaction taken out).", "At a charge of +1, it has 4 S at 2.17 Å, where Al had 4 S at 2.26 Å. At a charge of −1, it has 3 S at 2.23 to 2.28 Å and 1 Ag at 2.52 Å, where Al had 4 S at 2.26 Å (of which 1 S is now 3.60 Å away), and lies 1.5 Å off the site. At a charge of −2, with one unpaired electron and 54% of the atoms' spin on two Ag, one B and one S, it has 3 S at 2.18 to 2.29 Å and 1 Ag at 2.39 Å, where Al had 4 S at 2.26 Å (of which 1 S is now 3.75 Å away), and lies 1.5 Å off the site, and one S atom has moved 0.9 Å off its site.", "At a charge of −3 it or the atoms near it can rearrange, but the best such structure that was found misses being stable by 0.28 eV where it comes nearest: it has 2 S at 2.21 to 2.41 Å and 2 Ag at 2.50 Å, where Al had 4 S at 2.26 Å (of which 2 S are now 3.22 to 3.48 Å away), and lies 1.2 Å off the site, and one Ag atom has moved 1.9 Å towards the defect's site.", "These energies put the crystal 28 meV per atom above its competing phases of other formulas, which is within the functional's error, so it is taken as level with them, which narrows the chemical potentials' range or fixes them.", "The following capture's numbers are only for information, and aren't settled, since one of its two states is never stable. At a charge of 0 the defect can capture a hole from the valence-band top, which frees 2.51 eV. The atoms then move, by 5.0 amu^½ Å in mass-weighted distance, and give 0.94 eV to phonons, so the emission peaks at 1.58 eV. Of that relaxation, 0.10 eV is the correction for the cell's size, mostly for the ions' polarisation beyond it. The motion and its forces are only those within the cell. By the forces that set off that motion, the phonons' mean energy is 37 meV, and so the Huang–Rhys factor is 25. That makes the band 0.44 eV wide at half its height in the cold, and 0.56 eV at 300 K. The two states' parabolas cross 0.66 eV up, which is the classical barrier to capture without light. Any error in HSE06's gap passes into these energies. This capture is at the level (+1/0), 2.51 eV above the valence-band top and 0.72 eV below the conduction-band bottom. That isn't among the levels above, since the state at a charge of 0 misses being stable by 0.21 eV where it comes nearest. In that state the electron traps itself. 26% of its orbital is on one Si, with 41% in all on three S nearby. The Si's 4 bonds to S, of 2.17 Å, lengthen by between 0.10 and 0.19 Å.", "At a charge of −2 the last electron lies on the host, is repelled by the defect, and is bound by less than the conduction-band bottom moves from r²SCAN to HSE06, so that charge isn't counted. Whether a charge more negative than −1 is stable isn't known, since that turns on an energy that this method can't give.", "These numbers aren't settled, and are only for information. With the Fermi level at the valence-band top, the formation energy came out at 7.32 eV at a charge of −2 and 10.84 eV at −3. Counted from the valence-band top, the runs put the level (−1/−2) at 3.19 eV.", "With the Fermi level at the valence-band top, the formation energy is 2.04 eV at a charge of 0. By these runs that charge is never stable.", "With the Fermi level less than 0.48 eV above the valence-band top its energy is below zero, so it would form until it had pushed the Fermi level back.", "Only the nearest neighbours are listed, so longer bonds may be left out. HSE06 often makes so wide a gap too narrow, by a few tenths of an eV or, in the widest, by over 2 eV, so levels may lie further from one edge or both than is given, and one just inside the true gap may be missed. The edges' error also passes into the formation energies of charged states, and of those with a shallow or localised carrier."], "on_the_method": {"known_error": "Twenty donors' levels were 0.15 eV from measured ones on average, but the seven deeper than 0.1 eV were 0.4 off and the worst 1.4; formation energies were 0.5 eV off for Schottky and Frenkel pairs, nearly all in halides, and a like calculation of neutral oxygen vacancies was 0.8 eV off."}}, "run_times": {"this_property": ["Our DFT code, r²SCAN single point (8 atoms, 4×4×4 k-mesh): 12 s on 4 vCPUs (AMD EPYC 7R43).", "Our DFT code, HSE06 single point with band energies (8 atoms, 4×4×4 k-mesh, bands at 1 k-point): 19 s on 16 vCPUs (Intel Xeon).", "Our DFT code, r²SCAN single point with band energies (8 atoms, 128 k-points, bands at 4 k-points): 8 s on 4 vCPUs (Intel Xeon Platinum 8488C).", "Our DFT code, r²SCAN DFPT Γ-point phonons, permittivity and Born charges with their ground state (8 atoms, 5×5×5 k-mesh, further k-points of its own for the field's response): 19 s on 16 vCPUs (AMD EPYC).", "pydefect, finite-size charge corrections, 25 runs: 2 to 4 s each on 4 vCPUs, summing to 58 s.", "Its runs, timed or not, include those on the perfect crystal, and any on an element, but not those behind its hull of competing phases."]}}